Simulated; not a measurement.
{"step": "MoI4* + SiCl3* → MoI3* + SiCl3I*", "face": "tetragonal MoSi₂(112)", "about": "Part of a network of reactions for the thermal atomic layer deposition of MoSi2 on itself. The slab was cut from the crystal at rev-vdW-DF2's lattice (a = 3.215, c = 7.867 Å), and is 8.3 Å thick, with its lowest 57% of atoms held and Si outermost. In rev-vdW-DF2 it had the lowest surface energy of 19 endings of 9 low-index faces that aren't polar, each in its smallest cell, at chemical potentials midway between those of the film's equilibria with its two neighbouring solids. In rev-vdW-DF2's tests of this slab with Cl, CO and an adatom, a finer k-mesh than the energies' moved an energy of adsorption by up to 0.02 eV (1.8%), a wider cell (where the site was the same) by 0.03 eV (2.3%), and more held layers by 0.09 eV (7.4%), where the percentages are of those energies' mean size. Its outer atoms shift off their symmetric places, in patterns that lie within 0.02 eV a cell of one another. The film is taken to be this form of the crystal, though it may grow in another, or be amorphous.", "method": "Plane-wave PAW DFT in our DFT code. rev-vdW-DF2 made the structures and vibrations, from starts that learned potentials proposed, and r²SCAN+rVV10, optB88-vdW and RPBE are single points on those structures. optB88-vdW is close kin to rev-vdW-DF2, so their agreement shows little, and RPBE has no dispersion, so it binds large fragments too weakly. A star marks what is adsorbed. Each fragment is alone in its cell on a clean face, where a film that grows is crowded and rough. Energies are electronic, with no zero-point energy unless they say so. The slab is Mo24Si60, with its lowest 48 atoms held, in a cell of 1.24 nm² by 25 Å, with a dipole correction. Its k-mesh is 2×2 shifted for structures and 3×3 for energies, which are extrapolated from a Gaussian smearing of 0.2 eV. Each energy had a search for lower electronic states. rev-vdW-DF2's also tested for a magnet, and the other methods have spin only where it found one. Wavenumbers are with the slab held still, so by the reduced mass the stretch of a bond to one of its atoms is too low, by up to about half where that atom is much the lighter. Reactants and products are each at their lowest found, and apart, from runs that aren't among those timed here. For a metal complex that any cycle doses, a whole silane, H2, O2, O3 and N2O, that is only among the forms in which it lands from the gas. Atoms count as bonded within 1.22 times the sum of their covalent radii plus 0.1 Å, and hollows of different stacking aren't told apart.", "search": "The learned potential PET-MAD began 36 scans and 80 guesses with the bonds half made, and refined the lowest, which it also tried at 24 other places. Another learned potential climbed from 32 copies of the lowest tops. DFT tried 1 of the lowest paths, and a lower one may exist. Moves between sites and conformers are taken to be faster than the step. One calculator jumped between all these structures, which is the likely cause of any warning on its trajectory's energy.", "known_errors": ["Against 15 barriers of small molecules on Ru, Rh, Ir and NiAl, derived from measurements (three are those of functionals that match molecular beams, one of them RPBE), the mean absolute error was 0.41 eV (46% of the mean size) in rev-vdW-DF2, 0.50 (55%) in r²SCAN+rVV10, 0.35 (39%) in optB88-vdW and 0.16 (18%) in RPBE. On average rev-vdW-DF2 put the 7 from the gas 0.56 eV (77%) too low, the 5 splittings on the surface 0.29 eV (31%) too low and the 3 recombinations 0.28 eV (22%) too high. In rev-vdW-DF2, 29 differences between them of over 0.2 eV (0.87 on average) were 58% off, and 86% had the right sign. So rev-vdW-DF2 missed our pass mark (0.2 eV and 25%, with differences under 50% off and 85% right in sign). RPBE met it. Trends between faces are barely tested. No measured case had a halogen, a precursor or a large ligand, or was on Mo or a silicide.", "In all 26 whole reactions that were checked against tabulated enthalpies (of metal halides, carbonyls and RuO₄), all four methods put the way from the gaseous precursor to the film too far uphill, by a mean 1.6 to 1.9 eV a molecule (47% to 57% of the mean size). Their spread doesn't show this error, and how it's shared among the steps is unknown.", "A random 162 steps were searched again on PET-MAD alone, about three times as hard and from another seed. In rev-vdW-DF2 its top was over 0.1 eV lower (about 14% of a typical barrier) in 24, and that much higher in 11. Only 10 of the lower ones were converged saddles that lead to the products, and those were at most 0.5 eV lower.", "As a test of the program alone, VASP made r²SCAN+rVV10 single points on the same structures for 1099 steps of smaller fragments without spin. Its barriers differed from our DFT code's by a mean 0.004 eV (0.6% of their mean size), and by at most 0.03."], "outcome": "On the lowest proposed path DFT couldn't converge this step's saddle, so the barrier is only an estimate, which may be too high or too low. The top is no stationary point: DFT relaxed it with its reacting coordinates held where PET-MAD's path was highest, and with springs on any other bond within the adsorbate that was about to part. Its distances from the slab were held too, as a first relaxation slid away from that point or was otherwise unsound. ", "reaction_energy_eV": {"rev-vdW-DF2": -0.33, "r²SCAN+rVV10": -0.25, "optB88-vdW": -0.2, "RPBE": -0.59, "range": "0.39 eV, 114% of their mean size (0.13 eV without RPBE)", "signs": "agree"}, "in_rev-vdW-DF2": {"apart": {"MoI4*": "Mo to 1 Mo and 2 Si; I to 1 Si (×4)", "SiCl3*": "Si to 1 Si", "MoI3*": "Mo to 2 Mo and 5 Si; I to 1 Si (×2); I to 2 Si", "SiCl3I*": "no bond to the slab"}, "at_the_top": {"bonds_to_the_slab_Å": {"Mo1–Si(s)": [2.35, 2.36], "Mo1–Mo(s)": [3.21], "I2–Si(s)": [2.87], "I3–Mo(s)": [2.91], "I3–Si(s)": [2.94], "I4–Si(s)": [2.83], "I5–Si(s)": [2.66], "Si7–Si(s)": [2.38], "Cl9–Si(s)": [2.2]}, "own_bonds_Å": {"Mo1–I2": 2.78, "Mo1–I3": 2.7, "Mo1–I4": 2.75, "I5–Si7": 3.0, "Cl6–Si7": 2.06, "Si7–Cl8": 2.06, "Si7–Cl9": 2.59}, "bader_charge_e": -1.48, "bader_charges_e": {"Mo1": 0.45, "I2": -0.35, "I3": -0.28, "I4": -0.34, "I5": -0.36, "Cl6": -0.72, "Si7": 1.54, "Cl8": -0.72, "Cl9": -0.69}, "work_function_eV": {"clean": 4.58, "with_it": 4.79}, "d_band_centre_of_the_bonded_atoms_when_clean_eV": -0.28, "moment_of_the_cell_μB": 1.82, "largest_move_of_a_slab_atom_Å": 0.94, "wavenumbers_cm-1": "113i 19 26 35 37 40 45 49 60 63 73 88 90 95 103 107 117 119 140 158 196 210 218 226 279 513 542", "structure_Å": "Mo1 0.00 0.00 1.63; I2 -0.11 2.41 3.02; I3 -2.68 -0.30 1.71; I4 2.44 -0.83 2.61; I5 -0.54 -4.28 2.65; Cl6 -3.79 -3.32 3.88; Si7 -3.49 -4.79 2.46; Cl8 -3.40 -6.64 3.36; Cl9 -6.07 -4.95 2.26; Mo(s) -1.80 0.12 -1.03; Si(s) 0.62 -0.92 -0.44; Si(s) -0.02 1.87 0.20; Si(s) -2.74 -2.31 -0.44; Si(s) 3.26 -1.68 0.04; Si(s) 0.02 -4.80 0.10; Si(s) -3.07 -4.53 0.12; Si(s) -6.33 -4.92 0.07"}}, "notes": ["SiCl3I* is taken as it lands from the gas, with no full bond from its Si to the slab. A form with one may be much lower, and may be the one in which it lands on another face."], "notes_on_the_results": {"doubts": ["The top moves an atom of the slab by 0.94 Å, so it doesn't simply lie on the face as that was cut."]}, "run_times": ["a search for a fragment's poses with the learned potential PET-MAD (89 atoms): 1,385 s on 16 vCPUs (AMD EPYC).", "a search for a step's saddles with the learned potential PET-MAD (93 atoms): 3,869 s on 16 vCPUs (AMD EPYC).", "rev-vdW-DF2 search for a saddle and its ends in our DFT code, with the learned potential PET-MAD choosing the steps, 3 runs (93 atoms): 682 to 8,846 s each on 16 vCPUs (AMD EPYC).", "rev-vdW-DF2 relaxation of a slab in our DFT code (84 atoms): 23 s on 16 vCPUs (AMD EPYC).", "rev-vdW-DF2 single point on a slab in our DFT code, with a search for lower electronic states, 3 runs (84 to 93 atoms): 16 to 282 s each on 16 vCPUs (AMD EPYC).", "r²SCAN+rVV10 single point on a slab in our DFT code, with a search for lower electronic states, 2 runs (84 to 93 atoms): 92 to 351 s each on 16 vCPUs (AMD EPYC).", "optB88-vdW single point on a slab in our DFT code, with a search for lower electronic states, 2 runs (84 to 93 atoms): 29 to 396 s each on 16 vCPUs (AMD EPYC, Intel Xeon).", "RPBE single point on a slab in our DFT code, with a search for lower electronic states, 2 runs (84 to 93 atoms): 41 to 174 s each on 16 vCPUs (AMD EPYC).", "searches for saddles and their ends with a learned potential, and not DFT (93 atoms): 30 s on one shared H100.", "rev-vdW-DF2 relaxation of a held top in our DFT code, with the learned potential PET-MAD choosing the steps (93 atoms): 145 s on 16 vCPUs (AMD EPYC).", "rev-vdW-DF2 force constants of an adsorbate by finite differences in our DFT code, 2 runs (93 atoms): 633 to 879 s each on 16 vCPUs (AMD EPYC)."]}